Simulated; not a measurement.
{"formula": "CsInSiO4", "space_group": "Imm2", "property": "electric field gradients and quadrupole couplings", "method": {"name": "r²SCAN", "program": "dft", "known_error": "In our tests on 74 crystals, 83 quadrupole couplings of various elements lay typically 10% from the measured ones, and within 25% four times in five, though small ones can be far off."}, "notes": ["The gradients are for atoms at rest. Vzz is the tensor's principal value of largest size. A coupling is the size of eQVzz/h, for the isotope's tabulated quadrupole moment Q (Stone, IAEA, INDC(NDS)-0833, 2021). A site's number counts its element's sites in the structure's order.", "Spin–orbit coupling is left out, which can move the gradients at and beside In. In our tests it moved some heavy elements' by next to nothing, and Bi's in Bi₂Se₃ by over half.", "The remaining notes are on the crystal's structure and ground state.", "The gap in r²SCAN is typically 20 to 30% too narrow, by our tests."], "caution": "Some of these results are doubtful; see the notes after them.", "structure": {"cell": {"a": 5.76, "b": 9.497, "c": 9.549}, "sites": [["Cs", "2a", 0, 0, 0], ["Cs", "2b", 0, 0.5, 0.167], ["In", "4d", 0, 0.1876, 0.4382], ["Si", "4d", 0, 0.3361, 0.7542], ["O", "2a", 0, 0, 0.5352], ["O", "2b", 0, 0.5, 0.8141], ["O", "4d", 0, 0.3427, 0.5852], ["O", "8e", 0.2285, 0.2553, 0.8131]], "relaxed_in": "r²SCAN", "starting_structure": "a calculated one, made by putting other elements into a structure from the Materials Project or the Crystallography Open Database and relaxing it with the learned potential PET-OMat"}, "values": {"sites": {"Cs1": {"Vzz_1e21_V_per_m2": 8.48, "asymmetry": 0.49, "isotope": "133Cs", "quadrupole_coupling_size_MHz": 0.703, "highest_NQR_line_MHz": 0.147}, "Cs2": {"Vzz_1e21_V_per_m2": -8.07, "asymmetry": 0.72, "isotope": "133Cs", "quadrupole_coupling_size_MHz": 0.669, "highest_NQR_line_MHz": 0.136}, "In": {"Vzz_1e21_V_per_m2": -7.17, "asymmetry": 0.26, "Vzz_axis": "towards a neighbouring O", "isotope": "115In", "quadrupole_coupling_size_MHz": 134, "highest_NQR_line_MHz": 22.2}, "Si": {"Vzz_1e21_V_per_m2": 2.28, "asymmetry": 0.25}, "O1": {"Vzz_1e21_V_per_m2": -8.22, "asymmetry": 0.96, "isotope": "17O", "quadrupole_coupling_size_MHz": 5.09, "highest_NQR_line_MHz": 1.36}, "O2": {"Vzz_1e21_V_per_m2": 8.16, "asymmetry": 0.19, "isotope": "17O", "quadrupole_coupling_size_MHz": 5.05, "highest_NQR_line_MHz": 1.5}, "O3": {"Vzz_1e21_V_per_m2": 7.16, "asymmetry": 0.38, "isotope": "17O", "quadrupole_coupling_size_MHz": 4.43, "highest_NQR_line_MHz": 1.29}, "O4": {"Vzz_1e21_V_per_m2": 7.14, "asymmetry": 0.47, "isotope": "17O", "quadrupole_coupling_size_MHz": 4.42, "highest_NQR_line_MHz": 1.28}}}, "ground_state": {"method": "r²SCAN", "program": "dft", "energy_above_hull_meV_per_atom": 51, "magnetic_order": "none"}, "notes_on_the_results": {"notes": ["By Löwdin's projections, In's p orbital along the axis of Vzz holds 0.39 electrons, and the two across it 0.38 each on average. These counts move charge from anions to cations, so they compare only between sites with like neighbours, and to about 0.03 electron. In our tests an imbalance of under 0.2 electron followed the gradient poorly.", "Where the asymmetry is near 1, Vzz's sign and axis say little."]}, "run_times": {"this_property": ["r²SCAN single point with electric field gradients (14 atoms, 160 k-points): 16 s on 4 vCPUs (AMD EPYC).", "r²SCAN single point (14 atoms, 160 k-points): 43 s on 4 vCPUs (Intel Xeon).", "Together these used 3.9 vCPU-minutes."]}}